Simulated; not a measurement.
{"formula": "Mg3ZnS4", "space_group": "P-43m", "property": "point defect", "of": {"defect": "interstitial Mg"}, "method": {"name": "HSE06 supercell at one k-point, with the atoms held where r²SCAN left them after a search in PBEsol, and corrected for its size", "program": "VASP 6.6.1, with our DFT code for the band gap and the permittivities, and pydefect 0.10.1 for the correction"}, "notes": ["Charges from +2 to 0 were calculated, in a supercell of 48 atoms whose images lie 9.7 Å apart. There, at one mean-value k-point, away from Γ, VASP relaxed seven defect structures with PBEsol, and then, with r²SCAN, the best at each charge that the defect held. A relaxation stops, often at its first step in the second functional, once it is predicted to gain under 4 meV more in the first or 8 meV in the second, and that gain is counted. One that runs out of steps may have up to 50 meV left. The size correction (after Kumagai and Oba) uses a static permittivity of 6.8.", "Only its likeliest places were calculated, so a lower one may have been missed. Only the nearest neighbours are listed, so longer bonds may be left out.", "The remaining notes are on the crystal's structure and ground state.", "The gap in r²SCAN is typically 20 to 30% too narrow, by our tests."], "caution": "Some of these results are doubtful; see the notes after them.", "structure": {"cell": {"a": 5.594}, "sites": [["Mg", "3c", 0, 0.5, 0.5], ["Zn", "1a", 0, 0, 0], ["S", "4e", 0.2437, 0.2437, 0.2437]], "relaxed_in": "r²SCAN", "starting_structure": "a calculated one from the Alexandria database"}, "values": {"host_band_gap_eV": 4.1, "stable_charges": [2, 0], "further_charges_may_be_stable": true, "transition_levels": [{"charges": "+2/0", "above_valence_band_eV": 3.31, "below_conduction_band_eV": 0.79}]}, "ground_state": {"method": "r²SCAN", "program": "our DFT code", "energy_above_hull_meV_per_atom": 35, "magnetic_order": "none"}, "notes_on_the_results": {"notes": ["VASP then ran HSE06 on three of the defect's structures and on the perfect cell, with the atoms held. Those are the states that were stable in r²SCAN or might become so, and the hybrid hasn't tested any other charge. The valence-band top is the perfect cell's highest level, moved by r²SCAN's step from its k-point to the true top, and the gap of 4.1 eV is HSE06's by our DFT code.", "As the Fermi level rises through the gap, the defect's charge goes from +2 to 0. (+2/0) lies 3.31 eV above the valence-band top and 0.79 eV below the conduction-band bottom. It takes more than one electron at once, but there the charge +1 lies 0.05 eV higher, so near that a negative U isn't shown. No negative state was found to be stable in the gap.", "Counting from the valence-band top, the study from r²SCAN's energies, in the same gap, has (+2/0) at 3.29 eV.", "At a charge of +2, it has 4 S at 2.37 Å. At a charge of 0, it has 4 S at 2.46 to 2.72 Å and 1 Zn at 2.48 Å, and one Zn atom has moved 0.9 Å off its site.", "No run was made at a negative charge, since the search stops where PBEsol shows no level of the defect's own for more electrons, so such a state isn't ruled out.", "HSE06 often makes so wide a gap too narrow, by a few tenths of an eV or, in the widest, by over 2 eV, so levels may lie further from one edge or both than is given, and one just inside the true gap may be missed."], "on_the_method": {"known_error": "This sort of defect wasn't checked systematically, but donors' levels deeper than 0.1 eV were 0.3 eV from measured ones on average, and anion vacancies' 0.5 eV."}}, "run_times": {"this_property": ["Our DFT code, r²SCAN single point (8 atoms, 54 k-points): 2 s on 4 vCPUs (AMD EPYC 9R45).", "Our DFT code, HSE06 single point (8 atoms, 32 k-points): 11 s on 16 vCPUs (AMD EPYC).", "Our DFT code, r²SCAN single point with band energies (8 atoms, 108 k-points, bands at 4 k-points): 6 s on 4 vCPUs (AMD EPYC).", "Our DFT code, r²SCAN DFPT Γ-point phonons, permittivity and Born charges with their ground state (8 atoms, 54 k-points, further k-points of its own for the field's response): 38 s on 4 vCPUs (AMD EPYC).", "pydefect, finite-size charge corrections, 9 runs: 2 to 3 s each on 4 vCPUs (AMD EPYC), summing to 19 s.", "Its runs, timed or not, include those on the perfect crystal, and the semilocal search for the defect's structures."]}}